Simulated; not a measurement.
{"formula": "KGa3", "space_group": "I-4m2", "property": "lattice thermal conductivity", "of": {"temperature_K": 300}, "method": {"name": "the phonons' Boltzmann equation with three-phonon, four-phonon and isotope scattering, and wave-like tunnelling between branches, on forces from r²SCAN", "program": "The DFT code, phono3py 4.13 and FourPhonon 1.3, with our own scripts for the force constants", "known_error": "In our test of r²SCAN near 300 K on 44 crystals that are bonded in three dimensions, it lay typically 13% above single crystals' measured values and 50% above polycrystals', and one in ten was off by a factor of 2."}, "notes": ["The conductivity is a mean over directions, for the perfect lattice as it is at 0 K, whether or not that survives to this temperature.", "The force constants were fitted to the forces in 118 randomly displaced supercells, with Born charges found by perturbation theory with r²SCAN.", "The strongest bonds set the cubic forces' share, which says little of a loosely held atom.", "The carriers' medians are weighted by the heat that each mode carries, and that of the free path needn't be the product of the other two. These medians follow whichever modes still carry the heat, so more scattering can raise them.", "Branches are counted from the lowest at each wavevector.", "The phonons' mesh has 810 wavevectors, and a listed mode's share of the heat is that of all its equivalent wavevectors together. The modes nearest Γ also stand for the longer waves that the mesh misses, so their shares, and those of the lowest frequencies, depend on the mesh.", "Tunnelling between branches is in the conductivity, and is left out of the shares of the heat and of the medians.", "An element's sites are numbered in the order in which the structure lists them.", "Wavevectors q are in the reciprocal axes of the conventional cell."], "caution": "The crystal's structure or ground state is in some doubt; see the notes after the results.", "structure": {"cell": {"a": 6.232, "c": 14.716}, "sites": [["K", "2a", 0, 0, 0], ["K", "4f", 0, 0.5, 0.1264], ["Ga", "2b", 0, 0, 0.5], ["Ga", "8i", 0.2058, 0, 0.2219], ["Ga", "8i", 0.3061, 0, 0.3923]], "relaxed_in": "r²SCAN", "starting_structure": "a measured one from the Crystallography Open Database"}, "values": {"conductivity_W_per_m_K": 1.3, "conductivity_by_axis_W_per_m_K": {"a": 1.3, "b": 1.3, "c": 1.4}, "isotopically_pure_conductivity_W_per_m_K": 1.3, "conductivity_in_100_nm_grains_W_per_m_K": 1.0, "conductivity_by_axis_within_one_100_nm_grain_W_per_m_K": {"a": 1.0, "b": 1.0, "c": 0.98}, "frequency_below_which_heat_is_carried_in_100_nm_grains_cm-1": {"50%": 42, "90%": 96}, "percent_of_heat_by_the_lowest_three_branches_in_100_nm_grains": 79, "lattice_thermal_diffusivity_mm2_per_s": 0.79, "isochoric_heat_capacity_MJ_per_m3_K": 1.67, "heat_carriers": {"median_free_path_nm": 24, "median_speed_km_per_s": 2.3, "median_lifetime_ps": 9.5, "percent_of_heat_capacity_that_carries_half_the_heat": 0.58}, "frequency_below_which_heat_is_carried_cm-1": {"50%": 36, "90%": 84}, "percent_of_heat_by_frequency_cm-1": {"0 to 20": 14, "20 to 40": 45, "40 to 60": 25, "60 to 80": 6, "80 to 100": 4, "100 to 120": 2, "over 120": 4}, "percent_of_heat_by_branch": {"1": 25, "2": 28, "3": 32, "4": 1, "5": 1, "6": 1, "7 to 36": 13}, "modes_that_carry_the_most_heat": [{"branch": 3, "at": "q = (1/9, 0, 1/5)", "equivalent_wavevectors": 8, "frequency_cm-1": 31, "speed_km_per_s": 4.0, "lifetime_ps": 18, "percent_of_heat": 5.8}, {"branch": 3, "at": "q = (1/9, 0, 0)", "equivalent_wavevectors": 4, "frequency_cm-1": 26, "speed_km_per_s": 4.2, "lifetime_ps": 18, "percent_of_heat": 4.0}, {"branch": 3, "at": "q = (0, 0, 1/5)", "equivalent_wavevectors": 2, "frequency_cm-1": 20, "speed_km_per_s": 4.4, "lifetime_ps": 47, "percent_of_heat": 4.0}, {"branch": 2, "at": "q = (1/9, 0, 0)", "equivalent_wavevectors": 4, "frequency_cm-1": 15, "speed_km_per_s": 2.5, "lifetime_ps": 47, "percent_of_heat": 3.7}, {"branch": 2, "at": "q = (1/9, 0, 1/5)", "equivalent_wavevectors": 8, "frequency_cm-1": 20, "speed_km_per_s": 2.5, "lifetime_ps": 23, "percent_of_heat": 3.0}, {"branch": 3, "at": "q = (1/9, 1/9, 1/5)", "equivalent_wavevectors": 8, "frequency_cm-1": 37, "speed_km_per_s": 3.7, "lifetime_ps": 12, "percent_of_heat": 2.8}, {"branch": 3, "at": "q = (1/9, 0, 2/5)", "equivalent_wavevectors": 8, "frequency_cm-1": 45, "speed_km_per_s": 3.7, "lifetime_ps": 10, "percent_of_heat": 2.2}, {"branch": 1, "at": "q = (1/9, 0, 1/5)", "equivalent_wavevectors": 8, "frequency_cm-1": 14, "speed_km_per_s": 2.1, "lifetime_ps": 24, "percent_of_heat": 2.1}], "heat_capacity_weighted_anharmonic_linewidth_percent_of_frequency": 2.9, "cubic_forces_at_classical_thermal_displacements_percent_of_harmonic": 21, "four_phonon_percent_of_heat_carrying_phonons_scattering": 8, "tunnelling_percent_of_conductivity": 13}, "ground_state": {"method": "r²SCAN", "program": "dft", "energy_above_hull_meV_per_atom": 0, "magnetic_order": "none"}, "notes_on_the_results": {"notes": ["The conductivity would be 8% higher without four-phonon scattering, and unchanged in the relaxation-time approximation.", "Our own correction for the longest sound waves, which phono3py's mesh samples poorly, gives 12% of the conductivity.", "The grains' walls are taken to scatter every phonon. The conductivity in grains includes 0.18 W/(m K) of tunnelling, which was calculated again with the walls' scattering added to the modes' widths. The values by axis within one grain include tunnelling.", "Tunnelling isn't calculated again for the mean values without four-phonon scattering and with one isotope of each element, but is held at 0.18 W/(m K).", "By the fitted force constants, the lowest optical mode at Γ is 64 cm⁻¹, with 55% of its kinetic energy on K (30% on K2 and 25% on K1) and 45% on Ga (23% on Ga2 and 18% on Ga3); and the lowest mode of the waves that double the cell, at q = (1/2, 0, 1/2), is 41 cm⁻¹, moving the atoms mostly perpendicular to c, with 88% of its kinetic energy on Ga (47% on Ga3 and 28% on Ga2) and 12% on K. A mode can be low because its atoms are heavy, so these shares needn't show which atom is held most loosely.", "A separate calculation of its harmonic spectrum, by frozen waves, found no imaginary mode at its own wavevectors.", "The remaining notes are on the crystal's structure and ground state.", "In r²SCAN, a gap as narrow as this crystal's is often half the real one, or less."]}, "run_times": {"this_property": ["Drawing of randomly displaced supercells: 1 s on 4 vCPUs (Intel Xeon).", "r²SCAN single point, 70 runs: from 25 s (36 atoms, 18 k-points) to 3.8 min (60 atoms, 16 k-points) on 4 vCPUs, summing to 1.7 h.", "r²SCAN single point, 9 runs: from 3 s (60 atoms, 12 k-points) to 3 s (48 atoms, 18 k-points) on one H100 GPU, summing to 30 s.", "r²SCAN single point, 43 runs: from 10 s (36 atoms, 18 k-points) to 62 s (60 atoms, 18 k-points) on 16 vCPUs, summing to 18 min.", "r²SCAN DFPT permittivity and Born charges with their ground state (12 atoms, 147 k-points, 588-point k-mesh for the density and further k-points of its own for the field's response): 7.6 min on 4 vCPUs (Intel Xeon 6975P-C).", "phono3py and FourPhonon, phonon Boltzmann transport with three-phonon scattering and randomly sampled four-phonon processes, after a fit of force constants to given forces (12 atoms, 810 three-phonon q-points): 6.3 min on 16 vCPUs (AMD EPYC).", "Together these used 14 vCPU-hours and 30 s of an H100."]}}